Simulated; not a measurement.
{"formula": "Co2HfGe", "space_group": "Fm-3m", "property": "magnetic ground state among collinear orders", "method": {"name": "r²SCAN", "program": "dft", "known_error": "On metals of V to Ni other than oxides and halides in our tests, it told rightly whether a magnet has a net moment or is an antiferromagnet in 82 of 96, made strong magnets' net moments 14% too large on average, and gave moments to 13 of 22 that have no magnetic order. Its competing phases and elements may have used any of our builds. Put on one zero, their energies agreed within 0.13 meV per atom in nine of ten, but about one magnetic run in fifty ended in another state."}, "notes": ["The moments are spins alone, and a site's is that within a sphere whose radius is about 0.4 of its atom's shortest bond.", "The values with spin–orbit coupling rest on a further run, with no atom moved and the spins started along c. All the others leave it out.", "The polarisation is averaged over about 0.1 eV.", "r²SCAN puts the magnetic metals Cr, Fe and Co too low in energy beside many of their compounds, so one that has been made can seem unstable, most of all where that element is among its competing phases.", "r²SCAN can give a metal moments that are too large, or that the real one lacks, and can choose the wrong order."], "caution": "Some of these results are doubtful; see the notes after them.", "structure": {"cell": {"a": 5.997}, "sites": [["Co", "8c", 0.25, 0.25, 0.25], ["Hf", "4a", 0, 0, 0], ["Ge", "4b", 0.5, 0.5, 0.5]], "relaxed_in": "r²SCAN", "starting_structure": "a calculated one from the Alexandria database"}, "values": {"magnetic_order": "ferromagnetic", "kind_of_order_is_decided_in_this_method": true, "net_moment_μB_per_formula_unit": 2.0, "magnetisation_T": 0.43, "site_moments_μB": {"Co": 1.19, "Hf": -0.13, "Ge": 0.04}, "spin_polarisation_at_fermi_level_percent": 100, "whole_band_gap_of_the_insulating_spin_eV": 1.47, "with_spin_orbit": {"sizes_of_spin_moments_μB": {"Co": 1.19}, "net_spin_moment_μB_per_formula_unit": 2.0}, "without_it_on_the_same_k_points": {"sizes_of_spin_moments_μB": {"Co": 1.19}, "net_spin_moment_μB_per_formula_unit": 2.0}, "list_of_orders": [{"order": "parallel spins", "energy_meV_per_magnetic_atom": 0}, {"order": "spins opposed in 1/6 of the Co–Co pairs at 3.00 Å", "energy_meV_per_magnetic_atom": 73}, {"order": "spins opposed in 1/3 of the Co–Co pairs at 3.00 Å", "energy_meV_per_magnetic_atom": 143}, {"order": "spins opposed in half of the Co–Co pairs at 3.00 Å", "energy_meV_per_magnetic_atom": 164}, {"order": "spins opposed in all of the Co–Co pairs at 3.00 Å (0.3 μB on Co)", "energy_meV_per_magnetic_atom": 368}]}, "ground_state": {"method": "r²SCAN", "program": "dft", "energy_above_hull_meV_per_atom": 40}, "notes_on_the_results": {"notes": ["By their coarse meshes of k-points, the list's energies can be several meV off.", "This is the lowest state found from eight collinear starts. The list's distances and energies, per Co, are from rougher runs with fewer k-points, on the structure relaxed from parallel spins. With the two compared states relaxed and with the full k-points, the best other state of short period (spins opposed in 1/3 of the pairs at 3.00 Å) lies 142 meV per Co higher. An order that turns over less often, as with two layers up and two down, or unevenly, as with one spin in four, lies closer to parallel spins, at +73 meV per Co in the rougher runs, but isn't counted as the best other state. The list leaves out further states, from +198 up.", "It is a half-metal, with its gap in the minority spin."]}}